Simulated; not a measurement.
{"series": "Mo adatoms on Rh(111), with a quarter monolayer of an adsorbate", "what_changes": "the adsorbate", "about": "These values are gathered from the members' own records, and the series may have further members that aren't given here. A pair of members is compared in the methods that have both. The methods disagree on it if two put it in opposite orders, each by more than any stated margin, and it's otherwise too close to tell if one is within that margin. Signs are counted likewise. A percentage is null where the mean size is within the margin. Agreement between methods doesn't show that they're right.", "quantities": [{"quantity": "barrier for hopping, in the easiest direction, in eV", "methods_and_checks": [{"for": ["none"], "about": "Plane-wave PAW in the DFT code. Sites and paths were searched on a learned potential that was corrected to each member's first method, and were converged in every semilocal one, while any hybrid's values are single points. A barrier for hopping is the highest saddle on the lowest route that was found from the adatom's lowest site to a copy of it, less that site's energy. On flat faces, mostly of metals, r²SCAN+rVV10's barriers have a median error of 26% against 87 measurements, which misses our mark of 20%."}, {"for": ["C", "N"], "about": "Plane-wave PAW in the DFT code. Sites and paths were searched on a learned potential that was corrected to each member's first method, and were converged in every semilocal one, while any hybrid's values are single points. A barrier for hopping is the highest saddle on the lowest route that was found from the adatom's lowest site to a copy of it, less that site's energy. On flat faces, mostly of metals, r²SCAN+rVV10's barriers have a median error of 26% against 87 measurements, which misses our mark of 20%. No strained, capped, alloyed or partly covered metal was among them."}], "members": [{"member": "none", "note": "Its own record lists a doubt.", "PBEsol": 0.448, "r²SCAN+rVV10": 0.437, "RPBE": 0.419}, {"member": "C", "note": "Its own record lists a doubt. In PBEsol, r²SCAN+rVV10 and RPBE its slab has a lower, reconstructed top layer, from which any adsorption energy counts.", "PBEsol": 1.528, "r²SCAN+rVV10": 1.456, "RPBE": 1.506}, {"member": "N", "note": "Its own record lists a doubt. In PBEsol, r²SCAN+rVV10 and RPBE its slab has a lower, reconstructed top layer, from which any adsorption energy counts."}]}, {"quantity": "adsorption energy, in eV", "methods_and_checks": ["Plane-wave PAW in the DFT code. Sites and paths were searched on a learned potential that was corrected to each member's first method, and were converged in every semilocal one, while any hybrid's values are single points. An adsorption energy is from the clean slab and the free atom, and is negative where the atom binds. Against 26 measured adsorption energies of metal atoms, nearly all on metals, r²SCAN+rVV10's median error is 26% (0.53 eV; always guessing the measured median gives 15%), and it binds too strongly in 21. That misses our mark of 10%."], "members": [{"member": "none", "note": "Its own record lists a doubt.", "PBEsol": -5.668, "r²SCAN+rVV10": -4.524, "RPBE": -4.334}, {"member": "C", "note": "Its own record lists a doubt. In PBEsol, r²SCAN+rVV10 and RPBE its slab has a lower, reconstructed top layer, from which any adsorption energy counts.", "PBEsol": -6.432, "r²SCAN+rVV10": -5.304, "RPBE": -4.986}, {"member": "N", "note": "Its own record lists a doubt. In PBEsol, r²SCAN+rVV10 and RPBE its slab has a lower, reconstructed top layer, from which any adsorption energy counts.", "PBEsol": -6.241, "r²SCAN+rVV10": -5.181, "RPBE": -4.904}, {"member": "O", "note": "Its own record lists a doubt, and the adatom is only metastable on the surface. A rearranged structure has an adsorption energy of -7.92 eV in PBEsol.", "PBEsol": -6.442, "r²SCAN+rVV10": -5.406}, {"member": "Cl", "note": "Its own record lists a doubt, and the adatom is only metastable on the surface.", "PBEsol": -6.36, "r²SCAN+rVV10": -5.395}, {"member": "I", "note": "Its own record lists a doubt, and the adatom is only metastable on the surface. In PBEsol its slab has a lower, reconstructed top layer, from which any adsorption energy counts.", "PBEsol": -5.487, "r²SCAN+rVV10": -4.422, "RPBE": -4.348}], "agreement": {"margin": 0.02, "all methods": {"on_each_member's_sign": {"agree": 6, "disagree": 0}, "on_each_pair's_order": {"agree": 11, "disagree": 1, "too_close_to_tell": 3}}, "r²SCAN+rVV10 against PBEsol": {"on_each_member's_sign": {"agree": 6, "disagree": 0}, "on_each_pair's_order": {"agree": 12, "disagree": 1, "too_close_to_tell": 2}, "mean_difference": 1.07, "mean_absolute_difference_as_percent_of_the_mean_size": 17.5, "mean_absolute_difference_in_changes_between_members_as_percent_of_their_mean_size": 16.4}, "RPBE against PBEsol": {"on_each_member's_sign": {"agree": 4, "disagree": 0}, "on_each_pair's_order": {"agree": 5, "disagree": 0, "too_close_to_tell": 1}, "mean_difference": 1.31, "mean_absolute_difference_as_percent_of_the_mean_size": 22.1, "mean_absolute_difference_in_changes_between_members_as_percent_of_their_mean_size": 27.1}}}]}